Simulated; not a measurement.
{"material": "amorphous Ta₁O₁.₈₂N₀.₄₅ on Si", "family": "amorphous insulators on silicon, germanium and other cubic channels", "design": {"channel": "Si", "host": "Ta", "guest": null, "share": 0.1, "nitrogen": 0.2}, "what": "one periodic stack of amorphous Ta₁O₁.₈₂N₀.₄₅ and Si(001), with two interfaces", "formula": "Ta34N18O74Si88", "method": "A stack is periodic, with two abrupt interfaces on Si(001), and has no native oxide, interlayer, hydrogen or fixed charge. The insulator has just enough extra anions to take the electrons of the faces' cut bonds. The insulator was melted and quenched between the faces by the learned potential PET-MAD, with every mass set to 25 u, under restraints that keep the channel whole, its back bonds free of anions, the anions apart and the film unpolarised. Then r²SCAN relaxed it for up to about eight steps at one k-point, with the channel's inner planes held, and lined up the two sides by the potentials at their atoms. The insulator's edges are medians over 6 cells of the glass alone, which PET-MAD quenched and r²SCAN relaxed. They are from PBE0 with 1/ε∞ of exact exchange, in one snapshot of PET-MAD's zero-point and 300 K vibrations. The channel's edges are HSE06's at r²SCAN's lattice, with the valence edge raised as spin–orbit coupling raises r²SCAN's. The code is our DFT code, but for the channel's lattice and spin–orbit shift and the glass's ε∞, which are VASP's.", "check_against_measurements": {"summary": "This method failed its check, against internal photoemission from one group on 12 channels and photoemission from seven groups on silicon. Between channels, a change in the insulator's conduction edge over the channel's valence edge was 0.68 eV off (root mean square), where 0.5 was allowed and predicting no change gives 0.70. A change of insulator was 0.69 eV off for electrons, against 0.64, and 0.87 for holes, against 0.92. Without silica, both were about twice as far off as predicting no change. Against internal photoemission, the conduction edges of insulators other than silica lay 0.5 eV too low on silicon, on average, and 0.5 eV too high on germanium. Barriers for holes were 0.7 eV too high on average, and Al₂O₃'s and HfO₂'s on silicon 0.9 to 2.3 eV too high. Nine of the alloy channels weren't compared, SiGe among them. The channel's gap, which the barrier for electrons subtracts, is unchecked, as are the density, the permittivity and the bonds.", "properties": {}}, "caveats": ["The potential feels no long-range field, and it sets where the ions near the interface end up, and so the interface's dipole. Melting eight pairs again in r²SCAN moved their mean barriers by up to 0.7 eV, and the standard errors leave that out.", "A stack has a gap if r²SCAN gives it over 0.3 eV at its one k-point. The others are averaged in, and the mean is unsound if they are the majority.", "By our own rule, a cell is partly crystallised if its cations' strongest Bragg peak is over half a perfect crystal's. Glassy ones have 0.15 to 0.4 of it, and some lie between.", "The hybrid's gaps of these glasses can miss those of real films by about 2 eV either way. Silica's is 9.9 eV against a measured 8.9 (Afanas'ev and Stesmans, 2000)."], "against_photoemission": "This very pair wasn't compared. In the check's Ta₂O₅ on Si, the barrier for holes is 0.53 eV above one group's measured value. Nitrogen moves the valence edge, and this design may miss by another amount.", "this_stack": {"electron_barrier_ev": 0.599, "hole_barrier_ev": 2.459, "r2scan_gap_at_one_k_point_ev": 1.025}, "mean_of_all_stacks": {"electron_barrier_ev": 0.423, "hole_barrier_ev": 2.636, "percent_with_a_gap": 70.0}, "partly_crystallised": false, "strongest_bragg_peak_of_the_cations": 0.302, "mean_atom_of_the_channel_faces": {"bonds_to_insulator_anions": 2.0, "bonds_to_insulator_cations": 0.0, "bonds_along_the_face": 0.0, "share_with_under_four_bonds": 0.0}, "largest_force_left_ev_angstrom": 0.107, "quench_ps": 13.8, "structure_from_learned_potential": {"lattice_angstrom": [[10.88, 0.0, 0.0], [0.0, 10.88, 0.0], [0.0, 0.0, 31.497]], "sites_fractional": [["Si", 0.019, 0.0277, 0.4314], ["Si", 0.2276, 0.2298, 0.4282], ["Si", 0.0034, 0.4741, 0.442], ["Si", 0.2862, 0.7693, 0.4336], ["Si", 0.4816, 0.9865, 0.4304], ["Si", 0.7791, 0.2834, 0.4333], ["Si", 0.5276, 0.531, 0.424], ["Si", 0.7301, 0.7381, 0.4305], ["Si", 0.1244, 0.3784, 0.3886], ["Si", 0.3757, 0.1263, 0.3877], ["Si", 0.1279, 0.8735, 0.3935], ["Si", 0.3792, 0.6333, 0.3846], ["Si", 0.6359, 0.3796, 0.3878], ["Si", 0.8767, 0.1336, 0.3891], ["Si", 0.6273, 0.881, 0.3876], ["Si", 0.8881, 0.6234, 0.3962], ["Si", 0.0013, 0.2539, 0.3448], ["Si", 0.2488, 0.9978, 0.3462], ["Si", 0.0027, 0.7495, 0.3489], ["Si", 0.2508, 0.5018, 0.3456], ["Si", 0.5037, 0.2533, 0.3463], ["Si", 0.7536, 0.0055, 0.346], ["Si", 0.5048, 0.7572, 0.3433], ["Si", 0.7605, 0.5077, 0.3466], ["Si", 0.125, 0.125, 0.3022], ["Si", 0.375, 0.375, 0.3022], ["Si", 0.125, 0.625, 0.3022], ["Si", 0.375, 0.875, 0.3022], ["Si", 0.625, 0.125, 0.3022], ["Si", 0.875, 0.375, 0.3022], ["Si", 0.625, 0.625, 0.3022], ["Si", 0.875, 0.875, 0.3022], ["Si", 0.0, 0.0, 0.2591], ["Si", 0.25, 0.25, 0.2591], ["Si", 0.0, 0.5, 0.2591], ["Si", 0.25, 0.75, 0.2591], ["Si", 0.5, 0.0, 0.2591], ["Si", 0.75, 0.25, 0.2591], ["Si", 0.5, 0.5, 0.2591], ["Si", 0.75, 0.75, 0.2591], ["Si", 0.125, 0.375, 0.2159], ["Si", 0.375, 0.125, 0.2159], ["Si", 0.125, 0.875, 0.2159], ["Si", 0.375, 0.625, 0.2159], ["Si", 0.625, 0.375, 0.2159], ["Si", 0.875, 0.125, 0.2159], ["Si", 0.625, 0.875, 0.2159], ["Si", 0.875, 0.625, 0.2159], ["Si", 0.0, 0.25, 0.1727], ["Si", 0.25, 0.0, 0.1727], ["Si", 0.0, 0.75, 0.1727], ["Si", 0.25, 0.5, 0.1727], ["Si", 0.5, 0.25, 0.1727], ["Si", 0.75, 0.0, 0.1727], ["Si", 0.5, 0.75, 0.1727], ["Si", 0.75, 0.5, 0.1727], ["Si", 0.125, 0.125, 0.1295], ["Si", 0.375, 0.375, 0.1295], ["Si", 0.125, 0.625, 0.1295], ["Si", 0.375, 0.875, 0.1295], ["Si", 0.625, 0.125, 0.1295], ["Si", 0.875, 0.375, 0.1295], ["Si", 0.625, 0.625, 0.1295], ["Si", 0.875, 0.875, 0.1295], ["Si", 0.9997, 0.0041, 0.0831], ["Si", 0.2488, 0.248, 0.0866], ["Si", 0.996, 0.5051, 0.0874], ["Si", 0.2501, 0.7455, 0.0855], ["Si", 0.4977, 0.0074, 0.0881], ["Si", 0.7488, 0.2481, 0.0823], ["Si", 0.5047, 0.4986, 0.0838], ["Si", 0.7405, 0.7549, 0.0875], ["Si", 0.1249, 0.3801, 0.0467], ["Si", 0.3775, 0.1265, 0.0432], ["Si", 0.122, 0.8658, 0.0419], ["Si", 0.3847, 0.6314, 0.0408], ["Si", 0.6179, 0.367, 0.0364], ["Si", 0.8796, 0.1324, 0.0349], ["Si", 0.6224, 0.8901, 0.0453], ["Si", 0.8571, 0.6216, 0.0463], ["Si", 0.9955, 0.2888, 0.9952], ["Si", 0.2743, 0.9753, 0.0041], ["Si", 0.9515, 0.7701, 0.0052], ["Si", 0.2707, 0.4811, 0.0048], ["Si", 0.4627, 0.265, 0.9909], ["Si", 0.7561, 0.9868, 0.9959], ["Si", 0.4927, 0.7845, 0.9994], ["Si", 0.7686, 0.4775, 0.997], ["N", 0.4352, 0.6802, 0.9051], ["Ta", 0.5943, 0.0944, 0.9033], ["O", 0.5256, 0.0556, 0.4738], ["O", 0.1411, 0.3398, 0.716], ["Ta", 0.992, 0.4299, 0.5902], ["O", 0.4719, 0.9676, 0.8832], ["O", 0.0324, 0.4785, 0.7767], ["O", 0.3121, 0.8006, 0.8478], ["O", 0.5329, 0.0377, 0.7945], ["N", 0.0557, 0.5901, 0.582], ["N", 0.467, 0.2801, 0.78], ["O", 0.8532, 0.6496, 0.8024], ["O", 0.7423, 0.0311, 0.5244], ["Ta", 0.6249, 0.6479, 0.6671], ["Ta", 0.6744, 0.6775, 0.8078], ["O", 0.9667, 0.1016, 0.654], ["Ta", 0.7, 0.4355, 0.5776], ["O", 0.6089, 0.4715, 0.8794], ["Ta", 0.6087, 0.6268, 0.9142], ["O", 0.4195, 0.8504, 0.7698], ["N", 0.3156, 0.4805, 0.7264], ["Ta", 0.7423, 0.3671, 0.6772], ["O", 0.4327, 0.9636, 0.6995], ["O", 0.1876, 0.5305, 0.9636], ["O", 0.342, 0.2845, 0.5586], ["O", 0.2311, 0.5877, 0.6476], ["O", 0.0806, 0.2676, 0.9519], ["Ta", 0.3515, 0.8408, 0.9131], ["O", 0.4523, 0.4954, 0.4676], ["O", 0.0863, 0.3861, 0.639], ["Ta", 0.4923, 0.4476, 0.7492], ["Ta", 0.7237, 0.3519, 0.86], ["Ta", 0.2071, 0.4469, 0.7765], ["O", 0.3608, 0.349, 0.6407], ["O", 0.624, 0.635, 0.4427], ["O", 0.835, 0.3799, 0.6211], ["N", 0.9729, 0.0171, 0.921], ["N", 0.6182, 0.5456, 0.7723], ["N", 0.0912, 0.496, 0.4875], ["Ta", 0.04, 0.1998, 0.7033], ["Ta", 0.1044, 0.13, 0.8102], ["Ta", 0.8719, 0.8823, 0.5156], ["N", 0.252, 0.0365, 0.8069], ["O", 0.6348, 0.7929, 0.701], ["O", 0.2647, 0.2299, 0.8937], ["Ta", 0.5634, 0.9134, 0.7381], ["O", 0.7604, 0.2221, 0.8981], ["Ta", 0.1189, 0.6468, 0.5229], ["O", 0.9723, 0.685, 0.9628], ["O", 0.4827, 0.7588, 0.5345], ["O", 0.6252, 0.3166, 0.7212], ["N", 0.0245, 0.1418, 0.7568], ["O", 0.759, 0.5318, 0.6887], ["N", 0.3478, 0.3679, 0.9753], ["O", 0.9694, 0.0066, 0.8275], ["O", 0.0266, 0.8245, 0.6312], ["Ta", 0.2236, 0.3711, 0.5232], ["O", 0.7236, 0.2534, 0.8081], ["O", 0.5149, 0.192, 0.9493], ["O", 0.667, 0.8267, 0.7806], ["Ta", 0.6206, 0.1364, 0.5156], ["O", 0.0956, 0.4722, 0.895], ["O", 0.1887, 0.0304, 0.6078], ["O", 0.718, 0.0173, 0.8687], ["O", 0.6031, 0.3045, 0.5503], ["O", 0.193, 0.0973, 0.6899], ["O", 0.8445, 0.4484, 0.5477], ["Ta", 0.2356, 0.3825, 0.9215], ["O", 0.8898, 0.3751, 0.449], ["Ta", 0.376, 0.3144, 0.8384], ["Ta", 0.4688, 0.2449, 0.5977], ["O", 0.1268, 0.1273, 0.4439], ["N", 0.9947, 0.7556, 0.5099], ["O", 0.8554, 0.8749, 0.9895], ["N", 0.6902, 0.5881, 0.611], ["O", 0.0354, 0.1907, 0.867], ["O", 0.999, 0.6828, 0.8716], ["Ta", 0.0791, 0.6334, 0.9208], ["Ta", 0.2437, 0.4295, 0.6714], ["O", 0.7547, 0.8044, 0.5589], ["O", 0.2012, 0.7483, 0.922], ["O", 0.1913, 0.0662, 0.975], ["O", 0.2212, 0.7598, 0.5637], ["O", 0.949, 0.9865, 0.4739], ["O", 0.3851, 0.8783, 0.4442], ["Ta", 0.3566, 0.6134, 0.8472], ["N", 0.2956, 0.5236, 0.5413], ["N", 0.3463, 0.453, 0.8821], ["O", 0.2746, 0.6966, 0.4803], ["O", 0.2687, 0.8372, 0.6492], ["O", 0.416, 0.1189, 0.6344], ["O", 0.233, 0.978, 0.8998], ["O", 0.713, 0.532, 0.9531], ["O", 0.7038, 0.2411, 0.4749], ["Ta", 0.3088, 0.0063, 0.6606], ["O", 0.6829, 0.0223, 0.9525], ["O", 0.5158, 0.5388, 0.6883], ["O", 0.6994, 0.7038, 0.8728], ["N", 0.2139, 0.293, 0.8088], ["O", 0.503, 0.6789, 0.8257], ["O", 0.8776, 0.2885, 0.6991], ["O", 0.5772, 0.5506, 0.5429], ["Ta", 0.6083, 0.1858, 0.7703], ["O", 0.1857, 0.5841, 0.821], ["Ta", 0.0271, 0.9913, 0.6139], ["Ta", 0.8884, 0.0739, 0.874], ["Ta", 0.9744, 0.5561, 0.8279], ["O", 0.5442, 0.7638, 0.6249], ["O", 0.8864, 0.3893, 0.9839], ["Ta", 0.4202, 0.6059, 0.5128], ["O", 0.7638, 0.8106, 0.4735], ["O", 0.6515, 0.0621, 0.7271], ["O", 0.5211, 0.2195, 0.8644], ["O", 0.5184, 0.104, 0.5645], ["O", 0.0822, 0.322, 0.5542], ["O", 0.6139, 0.3315, 0.629], ["O", 0.9495, 0.9849, 0.5625], ["Ta", 0.6162, 0.7178, 0.5732], ["Ta", 0.1275, 0.1013, 0.9198], ["N", 0.3788, 0.8796, 0.9748], ["Ta", 0.3872, 0.9406, 0.8189], ["Ta", 0.1683, 0.7244, 0.6172], ["O", 0.2741, 0.2944, 0.4725], ["N", 0.8667, 0.4373, 0.852], ["O", 0.5911, 0.7349, 0.9641], ["N", 0.3879, 0.4764, 0.8044]]}, "structure_after_r2scan": {"lattice_angstrom": [[10.88, 0.0, 0.0], [0.0, 10.88, 0.0], [0.0, 0.0, 31.497]], "sites_fractional": [["Si", 0.0192, 0.0236, 0.4311], ["Si", 0.2266, 0.2243, 0.4276], ["Si", 0.0024, 0.4696, 0.4415], ["Si", 0.2861, 0.7661, 0.4335], ["Si", 0.4803, 0.9811, 0.4292], ["Si", 0.779, 0.2809, 0.4333], ["Si", 0.5288, 0.5295, 0.4236], ["Si", 0.7302, 0.7346, 0.43], ["Si", 0.1254, 0.3753, 0.3886], ["Si", 0.376, 0.1235, 0.3876], ["Si", 0.1278, 0.87, 0.3936], ["Si", 0.3791, 0.6305, 0.3848], ["Si", 0.636, 0.3773, 0.3881], ["Si", 0.8761, 0.1301, 0.3897], ["Si", 0.6279, 0.8777, 0.3875], ["Si", 0.8889, 0.6208, 0.3967], ["Si", 0.0, 0.2519, 0.3449], ["Si", 0.2481, 0.9963, 0.3461], ["Si", 0.0016, 0.7479, 0.3486], ["Si", 0.2501, 0.5004, 0.3454], ["Si", 0.5032, 0.2522, 0.3462], ["Si", 0.7527, 0.0043, 0.3457], ["Si", 0.5037, 0.7557, 0.3432], ["Si", 0.76, 0.5064, 0.3466], ["Si", 0.125, 0.125, 0.3022], ["Si", 0.375, 0.375, 0.3022], ["Si", 0.125, 0.625, 0.3022], ["Si", 0.375, 0.875, 0.3022], ["Si", 0.625, 0.125, 0.3022], ["Si", 0.875, 0.375, 0.3022], ["Si", 0.625, 0.625, 0.3022], ["Si", 0.875, 0.875, 0.3022], ["Si", 0.0, 0.0, 0.2591], ["Si", 0.25, 0.25, 0.2591], ["Si", 0.0, 0.5, 0.2591], ["Si", 0.25, 0.75, 0.2591], ["Si", 0.5, 0.0, 0.2591], ["Si", 0.75, 0.25, 0.2591], ["Si", 0.5, 0.5, 0.2591], ["Si", 0.75, 0.75, 0.2591], ["Si", 0.125, 0.375, 0.2159], ["Si", 0.375, 0.125, 0.2159], ["Si", 0.125, 0.875, 0.2159], ["Si", 0.375, 0.625, 0.2159], ["Si", 0.625, 0.375, 0.2159], ["Si", 0.875, 0.125, 0.2159], ["Si", 0.625, 0.875, 0.2159], ["Si", 0.875, 0.625, 0.2159], ["Si", 0.0, 0.25, 0.1727], ["Si", 0.25, 0.0, 0.1727], ["Si", 0.0, 0.75, 0.1727], ["Si", 0.25, 0.5, 0.1727], ["Si", 0.5, 0.25, 0.1727], ["Si", 0.75, 0.0, 0.1727], ["Si", 0.5, 0.75, 0.1727], ["Si", 0.75, 0.5, 0.1727], ["Si", 0.125, 0.125, 0.1295], ["Si", 0.375, 0.375, 0.1295], ["Si", 0.125, 0.625, 0.1295], ["Si", 0.375, 0.875, 0.1295], ["Si", 0.625, 0.125, 0.1295], ["Si", 0.875, 0.375, 0.1295], ["Si", 0.625, 0.625, 0.1295], ["Si", 0.875, 0.875, 0.1295], ["Si", 0.9998, 0.0023, 0.0834], ["Si", 0.2499, 0.2464, 0.0869], ["Si", 0.9972, 0.5033, 0.0878], ["Si", 0.2503, 0.7443, 0.0858], ["Si", 0.4987, 0.0062, 0.0882], ["Si", 0.7489, 0.2471, 0.0826], ["Si", 0.5048, 0.4974, 0.0841], ["Si", 0.7415, 0.7532, 0.0878], ["Si", 0.1246, 0.3771, 0.047], ["Si", 0.3767, 0.1233, 0.043], ["Si", 0.1206, 0.8627, 0.0423], ["Si", 0.3835, 0.6283, 0.0409], ["Si", 0.6171, 0.365, 0.0366], ["Si", 0.879, 0.1296, 0.0355], ["Si", 0.6214, 0.8865, 0.0455], ["Si", 0.8575, 0.6184, 0.0468], ["Si", 0.9938, 0.2858, 0.9966], ["Si", 0.2727, 0.9708, 0.0049], ["Si", 0.9509, 0.7668, 0.006], ["Si", 0.2698, 0.4772, 0.0053], ["Si", 0.4627, 0.2611, 0.9916], ["Si", 0.7561, 0.9829, 0.9973], ["Si", 0.4906, 0.7805, 0.0001], ["Si", 0.7687, 0.4749, 0.9981], ["N", 0.4325, 0.6725, 0.9044], ["Ta", 0.5935, 0.0872, 0.9045], ["O", 0.5246, 0.052, 0.4725], ["O", 0.1381, 0.3343, 0.7173], ["Ta", 0.991, 0.421, 0.5903], ["O", 0.4699, 0.9617, 0.8839], ["O", 0.0294, 0.4696, 0.778], ["O", 0.3101, 0.7941, 0.848], ["O", 0.5306, 0.0312, 0.7946], ["N", 0.0555, 0.5806, 0.583], ["N", 0.4674, 0.273, 0.7802], ["O", 0.8517, 0.6446, 0.8017], ["O", 0.7404, 0.0271, 0.5234], ["Ta", 0.6259, 0.6405, 0.668], ["Ta", 0.673, 0.6712, 0.8087], ["O", 0.9641, 0.0905, 0.6564], ["Ta", 0.6978, 0.4281, 0.5779], ["O", 0.6039, 0.4645, 0.8804], ["Ta", 0.6069, 0.6202, 0.9148], ["O", 0.4151, 0.8437, 0.7695], ["N", 0.3145, 0.4699, 0.7269], ["Ta", 0.7417, 0.3616, 0.6775], ["O", 0.4303, 0.9587, 0.6995], ["O", 0.185, 0.5235, 0.964], ["O", 0.3379, 0.2805, 0.5588], ["O", 0.227, 0.5798, 0.6497], ["O", 0.0766, 0.26, 0.9528], ["Ta", 0.3492, 0.8339, 0.9138], ["O", 0.4527, 0.4923, 0.4672], ["O", 0.085, 0.3741, 0.6395], ["Ta", 0.492, 0.4403, 0.7492], ["Ta", 0.7158, 0.3436, 0.8597], ["Ta", 0.2038, 0.4393, 0.7766], ["O", 0.3609, 0.3421, 0.6411], ["O", 0.6236, 0.6334, 0.4435], ["O", 0.8339, 0.3747, 0.622], ["N", 0.969, 0.0128, 0.9209], ["N", 0.6177, 0.5366, 0.7733], ["N", 0.0906, 0.4915, 0.4877], ["Ta", 0.0377, 0.1937, 0.7036], ["Ta", 0.1032, 0.1219, 0.8107], ["Ta", 0.8698, 0.8797, 0.5155], ["N", 0.2521, 0.0303, 0.8082], ["O", 0.633, 0.7855, 0.7023], ["O", 0.2613, 0.2212, 0.8955], ["Ta", 0.5596, 0.9071, 0.7382], ["O", 0.7582, 0.2169, 0.898], ["Ta", 0.1172, 0.6431, 0.5235], ["O", 0.9703, 0.6812, 0.9633], ["O", 0.4829, 0.7515, 0.5356], ["O", 0.6222, 0.3106, 0.7216], ["N", 0.0246, 0.1339, 0.757], ["O", 0.7598, 0.5253, 0.69], ["N", 0.3471, 0.3643, 0.9759], ["O", 0.9697, 0.0016, 0.8276], ["O", 0.0228, 0.8146, 0.6325], ["Ta", 0.2182, 0.3668, 0.522], ["O", 0.7254, 0.2417, 0.8081], ["O", 0.5141, 0.1881, 0.9496], ["O", 0.6626, 0.8198, 0.7817], ["Ta", 0.6184, 0.132, 0.5142], ["O", 0.0931, 0.4631, 0.8961], ["O", 0.1824, 0.0198, 0.6084], ["O", 0.7168, 0.0099, 0.8698], ["O", 0.5984, 0.3003, 0.5501], ["O", 0.193, 0.0933, 0.6901], ["O", 0.8442, 0.4373, 0.5486], ["Ta", 0.2335, 0.3753, 0.9223], ["O", 0.8895, 0.3713, 0.45], ["Ta", 0.3744, 0.307, 0.8379], ["Ta", 0.4656, 0.2382, 0.5963], ["O", 0.1252, 0.1241, 0.4444], ["N", 0.994, 0.7527, 0.512], ["O", 0.8553, 0.8714, 0.9897], ["N", 0.6905, 0.5806, 0.6119], ["O", 0.0342, 0.1856, 0.8669], ["O", 0.9961, 0.6722, 0.8722], ["Ta", 0.0767, 0.6261, 0.922], ["Ta", 0.2417, 0.42, 0.6716], ["O", 0.7541, 0.7987, 0.559], ["O", 0.1989, 0.7404, 0.9225], ["O", 0.1894, 0.0609, 0.9753], ["O", 0.2193, 0.7498, 0.5653], ["O", 0.9515, 0.9808, 0.4744], ["O", 0.3843, 0.8749, 0.445], ["Ta", 0.355, 0.6056, 0.8469], ["N", 0.2956, 0.5171, 0.5408], ["N", 0.3414, 0.4447, 0.8812], ["O", 0.2724, 0.6936, 0.4807], ["O", 0.2672, 0.8295, 0.6496], ["O", 0.4115, 0.1104, 0.6327], ["O", 0.2285, 0.9688, 0.9009], ["O", 0.7122, 0.5291, 0.954], ["O", 0.7029, 0.2397, 0.4752], ["Ta", 0.3059, 0.9999, 0.6603], ["O", 0.6812, 0.0175, 0.9536], ["O", 0.5155, 0.5317, 0.6885], ["O", 0.6966, 0.6963, 0.8727], ["N", 0.2126, 0.2863, 0.8094], ["O", 0.5, 0.6716, 0.8249], ["O", 0.8751, 0.2828, 0.7004], ["O", 0.5764, 0.5447, 0.5443], ["Ta", 0.6086, 0.1782, 0.7701], ["O", 0.1856, 0.5786, 0.8206], ["Ta", 0.0213, 0.9818, 0.615], ["Ta", 0.8861, 0.0695, 0.8739], ["Ta", 0.9684, 0.5491, 0.8284], ["O", 0.5456, 0.7565, 0.6262], ["O", 0.8862, 0.3869, 0.9842], ["Ta", 0.4199, 0.6005, 0.5126], ["O", 0.7654, 0.8066, 0.4732], ["O", 0.6495, 0.0545, 0.7268], ["O", 0.5221, 0.2145, 0.8645], ["O", 0.5167, 0.0985, 0.5634], ["O", 0.0791, 0.313, 0.5538], ["O", 0.614, 0.3241, 0.6284], ["O", 0.9448, 0.9797, 0.5634], ["Ta", 0.6158, 0.7117, 0.5741], ["Ta", 0.1257, 0.0949, 0.9205], ["N", 0.3753, 0.8739, 0.9752], ["Ta", 0.3867, 0.9326, 0.8193], ["Ta", 0.1648, 0.716, 0.6186], ["O", 0.273, 0.2891, 0.4723], ["N", 0.8583, 0.4321, 0.8521], ["O", 0.5855, 0.7316, 0.9635], ["N", 0.3858, 0.4673, 0.8041]]}, "definitions": "The barrier for holes is the channel's valence edge less the insulator's, and that for electrons is the insulator's conduction edge less the channel's. By our own rule, the glass's valence edge passes over one filled level for every 20 anions, which in oxides usually puts it 0.2 to 0.7 eV under the highest, and with nitrogen can put it further. Its conduction edge passes over up to as many empty levels that are spread over fewer than ten atoms.", "run_times": ["r²SCAN and HSE06 on the channel's crystal in our DFT code (8 atoms): 26 s on 16 vCPUs (Intel Xeon).", "melt, quench and vibrations of the glass with PET-MAD, 6 runs (98 atoms): 875 to 1,927 s each on 4 vCPUs (AMD EPYC, Intel Xeon).", "r²SCAN relaxation of the glass in our DFT code, 6 runs (98 atoms): 231 to 606 s each on 16 vCPUs (AMD EPYC, Intel Xeon).", "levels of the glass in our DFT code, once with HSE06 and twice with dielectric-dependent PBE0, 6 runs (98 atoms): 158 to 317 s each on 16 vCPUs (AMD EPYC).", "melt and quench of the insulator on the channel with PET-MAD, 10 runs (214 atoms): 922 to 1,298 s each on 16 vCPUs (AMD EPYC).", "r²SCAN relaxation of the stack in our DFT code, 10 runs (214 atoms): 114 to 263 s each on 16 vCPUs (AMD EPYC, Intel Xeon)."]}